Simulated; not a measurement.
{"subject": "Diffusion of one W adatom on Cu(111) with Pt in a quarter of its top layer", "series": ["Adatoms on Cu(111) with Pt in a quarter of its top layer, in which the adatom changes", "W adatoms on Cu(111), with a solute in a quarter of its top layer, in which the solute changes"], "substrate": "The cell has Cu₆₀Pt₄ and one adatom, in 10.07 × 10.07 Å at 60°, and is 21.7 Å high. It was cut from the fcc crystal (a = 3.561 Å in r²SCAN+rVV10), with close-packed rows along x, and its lowest 32 atoms are held. The added element's arrangement is a chosen model, p(2×2), and wasn't compared with others, such as mixed, clustered or misfitted ones. The clean slab was relaxed in each semilocal method, also from one random shake, which found nothing lower by over 0.02 eV. No other reconstruction was tried, whatever the real face does.", "method": {"r²SCAN+rVV10": "Plane-wave PAW in the DFT code, with a cutoff of 570 eV (the middle of a smooth one), 3 × 3 k-points centred on Γ, Gaussian smearing of 0.15 eV extrapolated to zero, and a dipole correction. Spin is collinear, with a free moment. Each site and saddle is converged to 0.03 eV/Å on DFT's own forces, and each saddle's DFT curvature along its path is negative or nearly zero, unless a doubt says otherwise. Forces had an SCF tolerance of 1e-6 eV an atom, which is looser than the default. Each energy had the default, and the program's search for lower electronic states.", "PBEsol": "Converged in the same way at its own lattice constant (+0.1%), with a cutoff of 420 eV. r²SCAN+rVV10's points didn't give its barriers, so it had a search of its own, from those paths.", "RPBE": "Converged in the same way at its own lattice constant (+3.2%), with a cutoff of 420 eV. r²SCAN+rVV10's points didn't give its barriers, so it had a search of its own, from those paths.", "search": "The learned potential PET-MAD-S v1.6.0 and then PET-OMat-S v1.0.0, corrected to this case's 41 r²SCAN+rVV10 points, proposed the structures. From 10 unlike places it found 3 sites and traced 5 paths between sites, and 4 exchanges with one surface atom, of which DFT followed the lowest if it came within about 0.6 eV of the hops. Every energy here is DFT's, but which sites a saddle joins, and the stability of each point in other directions, rest on that corrected potential.", "left_out": "The energies have no zero-point or thermal part, and no spin–orbit coupling. The cell is neutral, and the surface has no defects but those named."}, "known_errors": ["No measurement on a strained, capped, alloyed or partly covered metal was compared. Against 87 measured barriers on flat faces, mostly of metals, r²SCAN+rVV10's median error is 26% (0.08 eV), more often too high than too low, which misses our mark of 20%. Between cases that share an adatom or a substrate and differ by over 0.1 eV, it has the right order in 169 of 186 pairs, with a mean error of 47% of the mean difference. The measurements have errors too, and those of different laboratories sometimes differ severalfold. On the 67 that all three have, the median errors are 25% in r²SCAN+rVV10, 26% in PBEsol and 19% in RPBE.", "Against 26 measured adsorption energies of metal atoms, nearly all on metals, r²SCAN+rVV10's median error is 26% (0.53 eV; always guessing the measured median gives 15%), and it binds too strongly in 21. That misses our mark of 10%.", "A harder search from other starts, begun on another potential, was made for 24 random cases of this sort. It changed none of 31 barriers by over 0.03 eV, and 2 more had a value in only one of the searches. Rearranged structures are only met by chance, and it met one over 0.1 eV below the usual search's lowest in 1 of those cases. In one its lowest site was 1.6 eV (20%) higher.", "In 15 random cases on flat metals, two more layers with a finer k-mesh and more vacuum changed barriers by a mean of 0.01 eV (2% of their mean size) and at most 0.03 eV, and adsorption energies by a mean of 0.04 eV (1% or less of their mean size) and at most 0.14 eV. In 1 case the larger cell gave no barrier. In one more the two cells' lowest sites were unlike structures, 2.8 eV apart.", "In 11 random cases on flat metals, a wider cell changed barriers by a mean of 0.01 eV (3% of their mean size) and at most 0.07 eV, and adsorption energies by a mean of 0.04 eV (1% of their mean size) and at most 0.11 eV. In one more the two cells' lowest sites were unlike structures, 1.1 eV apart."], "meanings": "An adsorption energy is from the clean slab and the free atom, and is negative where the atom binds. A barrier for hopping is the highest saddle on the lowest route that was found from the adatom's lowest site to a copy of it, less that site's energy. A structure counts as rearranged, and not as a site, if an atom of the slab has left its place, or if the adatom lies over 2 Å below where it would touch the slab from above (by covalent radii). In an exchange the adatom takes a surface atom's place, and that atom becomes the adatom. Its barrier also counts from the lowest site.", "doubts": ["Some of these results are doubtful; see the notes after them."], "energies_eV": {"barrier for hopping, in the easiest direction": {"r²SCAN+rVV10": 0.197, "PBEsol": 0.131, "RPBE": 0.284}, "barrier for exchange with a surface atom": {"r²SCAN+rVV10": 0.946, "RPBE": 0.689}, "adsorption energy": {"r²SCAN+rVV10": -3.464, "PBEsol": -4.042, "RPBE": -2.971}, "energy after an exchange, from the adatom's lowest site": {"r²SCAN+rVV10": -2.07}, "adsorption energy in the rearranged structure": {"r²SCAN+rVV10": -5.215}}, "agreement_between_methods": ["The barrier for hopping spans 0.153 eV among these 3 methods, or 75% of their mean size.", "The adsorption energy spans 1.071 eV among these 3 methods, or 31% of their mean size.", "Of the easiest hop and exchange, the easiest hop is lower in r²SCAN+rVV10 and RPBE.", "They agree on the sign of each energy that more than one of them gives."], "rates_per_second": {"about": "At 25, 100, 250 and 400 °C, for crossing one copy of that saddle from the site that its barrier counts from, by transition-state theory with no tunnelling or recrossing. Every method takes r²SCAN+rVV10's prefactors, which treat the adatom alone, on a held slab, as a quantum harmonic oscillator. The prefactors haven't been checked against measurements, and an error of 0.1 eV in a barrier changes a rate 49-fold at 25 °C and 5.6-fold at 400 °C.", "hopping, in the easiest direction": {"prefactor": "1.4e12, 1.4e12, 1.4e12, 1.4e12 (from vibrations of 1.7, 1.9 and 3.7 THz at the site, and 2.1 and 3.9 THz across the saddle)", "note": "The barrier is under 3 kT from 250 °C in PBEsol. The motion is then no longer by separate hops, and the rate is only a scale.", "r²SCAN+rVV10": "6.8e8, 3.2e9, 1.8e10, 4.9e10", "PBEsol": "8.8e9, 2.5e10, 7.9e10, 1.5e11", "RPBE": "2.3e7, 2.1e8, 2.7e9, 1.1e10", "fastest_over_slowest": "3.9e2, 1.2e2, 30, 14"}, "exchange with a surface atom": {"prefactor": "1.4e12, 1.4e12, 1.4e12, 1.4e12 (assumed to be that for hopping in the easiest direction, so these rates may be tenfold off or more)", "r²SCAN+rVV10": "1.5e-4, 2.4e-1, 1.1e3, 1.2e5", "RPBE": "3.3e0, 7.2e2, 3.3e5, 1.0e7", "fastest_over_slowest": "2.2e4, 3.0e3, 3.0e2, 84"}}, "routes_in_r²SCAN+rVV10": {"barrier for hopping, in the easiest direction": "Routes of this height span the whole plane. On the corrected potential one of them has 4 moves, of 1.6, 1.6, 1.1 and 1.2 Å, and advances by (-2.5, 4.4) Å.", "barrier for exchange with a surface atom": "On the corrected potential the Cu atom that is pushed out ends 2.8 Å from where the adatom was."}, "sites_and_saddles_in_r²SCAN+rVV10": {"lowest site": {"place": "0.3 Å from an fcc hollow (above no atom of the second layer)", "nearest_neighbours_A": "1 Pt at 2.48, 2 Cu at 2.48", "height_over_the_clean_slab's_outermost_atom_A": 1.92, "most_displaced_atom_of_the_slab": "Pt, by 0.14 Å", "adatom's_Bader_charge_e": 0.48, "adatom's_Hirshfeld_moment_muB": 3.29, "cell's_moment_muB": 3.61, "change_in_the_work_function_eV": -0.73, "atoms_around_the_adatom_A": "W 0.00 0.00 0.00; Pt -1.47 -0.85 -1.81; Cu 1.09 -0.92 -2.03; Cu -0.25 1.40 -2.03; Cu 2.25 1.29 -1.82; Cu -2.75 1.33 -1.90; Cu -0.22 -3.05 -1.90; Pt 1.04 3.52 -1.95; Pt 3.57 -0.86 -1.95"}, "saddle of the hop": {"energy_over_the_lowest_site_eV": 0.197, "place": "0.6 Å from the site atop an atom", "nearest_neighbours_A": "1 Cu at 2.32, 1 Cu at 2.57, 1 Cu at 2.62, 1 Pt at 2.70", "height_over_the_clean_slab's_outermost_atom_A": 1.62, "most_displaced_atom_of_the_slab": "Cu, by 0.58 Å", "adatom's_Bader_charge_e": 0.57, "adatom's_Hirshfeld_moment_muB": 2.86, "cell's_moment_muB": 3.45, "change_in_the_work_function_eV": -0.46, "adatom's_rough_share_of_the_motion_along_the_path": 0.59, "atoms_around_the_adatom_A": "W 0.00 0.00 0.00; Cu 0.15 -0.91 -2.13; Cu -1.12 1.67 -1.60; Cu 1.35 1.63 -1.55; Pt -2.24 -0.56 -1.40; Pt 2.53 -0.58 -1.44; Cu -1.15 -2.85 -1.56; Cu 1.42 -2.85 -1.56; Cu 0.13 0.86 -3.77; Pt 0.14 3.84 -1.66"}, "saddle of the exchange": {"energy_over_the_lowest_site_eV": 0.946, "nearest_neighbours_A": "1 Cu at 2.35, 1 Pt at 2.38, 1 Cu at 2.40", "height_over_the_clean_slab's_outermost_atom_A": 1.71, "most_displaced_atom_of_the_slab": "Cu, by 1.76 Å, with its neighbours 1 Cu at 2.34, 1 W at 2.35, 1 Pt at 2.42 Å", "adatom's_Bader_charge_e": 0.61, "adatom's_Hirshfeld_moment_muB": 2.31, "cell's_moment_muB": 2.76, "change_in_the_work_function_eV": -0.5, "adatom's_rough_share_of_the_motion_along_the_path": 0.32, "atoms_around_the_adatom_A": "W 0.00 0.00 0.00; Cu 0.35 -2.31 -0.25; Pt 1.45 0.84 -1.69; Cu -1.14 0.93 -1.90; Cu -2.11 -1.30 -1.52; Cu 2.56 -1.41 -1.59; Cu 0.19 3.04 -1.72; Cu 0.18 0.08 -3.84; Pt -3.60 0.78 -1.73; Pt -1.06 -3.57 -1.76; Cu -2.35 3.00 -1.72"}, "end of the exchange": {"energy_over_the_lowest_site_eV": -2.07, "nearest_neighbours_A": "1 Cu at 2.50, 2 Pt at 2.50, 2 Cu at 2.55, 1 Cu at 2.59, 2 Cu at 2.60, 2 Cu at 2.62", "height_over_the_clean_slab's_outermost_atom_A": 0.03, "most_displaced_atom_of_the_slab": "Cu, by 2.51 Å, with its neighbours 2 Cu at 2.36, 1 W at 2.50 Å", "place": "in the place of the atom that it pushed out", "adatom's_Bader_charge_e": 0.84, "adatom's_Hirshfeld_moment_muB": 0.0, "change_in_the_work_function_eV": -0.41, "atoms_around_the_adatom_A": "W 0.00 0.00 0.00; Cu 1.51 -0.87 1.79; Pt -1.25 -2.17 0.01; Pt 1.25 2.17 0.01; Cu -2.55 0.02 0.02; Cu -1.29 2.20 0.02; Cu 1.28 -0.74 -2.13; Cu 0.00 1.44 -2.16; Cu -1.25 -0.73 -2.16; Cu 1.30 -2.27 -0.09; Cu 2.62 0.01 -0.09; Cu -2.49 1.44 -2.14; Cu 0.03 -2.93 -2.16; Cu 2.55 1.44 -2.16"}, "other site 1": {"energy_over_the_lowest_site_eV": 0.003, "place": "an hcp hollow (above an atom of the second layer)", "nearest_neighbours_A": "1 Pt at 2.46, 1 Cu at 2.49, 1 Cu at 2.50", "height_over_the_clean_slab's_outermost_atom_A": 1.94, "most_displaced_atom_of_the_slab": "Pt, by 0.13 Å", "adatom's_Bader_charge_e": 0.48, "adatom's_Hirshfeld_moment_muB": 3.29, "cell's_moment_muB": 3.65, "change_in_the_work_function_eV": -0.73, "atoms_around_the_adatom_A": "W 0.00 0.00 0.00; Pt 1.42 0.80 -1.84; Cu -1.16 0.85 -2.03; Cu 0.17 -1.45 -2.02; Cu -2.32 -1.36 -1.85; Cu 0.15 2.99 -1.92; Cu 2.68 -1.39 -1.92; Cu 0.15 0.07 -4.07"}, "rearranged structure": {"energy_over_the_lowest_site_eV": -1.751, "nearest_neighbours_A": "2 Pt at 2.50, 1 Cu at 2.54, 3 Cu at 2.55, 2 Cu at 2.56, 1 Cu at 2.57", "height_over_the_clean_slab's_outermost_atom_A": -0.03, "most_displaced_atom_of_the_slab": "Cu, by 2.55 Å, with its neighbours 1 Cu at 2.38, 1 Cu at 2.51, 2 Cu at 2.52, 2 Pt at 2.54, 1 W at 2.54, 1 Cu at 2.58, 1 Cu at 2.59, 1 Cu at 2.61 Å", "adatom's_Bader_charge_e": 0.82, "adatom's_Hirshfeld_moment_muB": 0.34, "cell's_moment_muB": 0.45, "change_in_the_work_function_eV": -0.46, "atoms_around_the_adatom_A": "W 0.00 0.00 0.00; Pt 2.49 0.00 0.08; Pt -2.50 0.01 0.08; Cu -1.26 -2.21 0.07; Cu 0.00 1.48 -2.07; Cu -1.25 -0.74 -2.10; Cu 1.26 -0.73 -2.10; Cu 1.25 2.23 0.07; Cu 1.26 -2.23 0.10; Cu -1.26 2.24 0.07; Cu 0.00 -2.89 -2.08; Cu -2.52 1.48 -2.08; Cu 2.53 1.49 -2.07"}}, "in_the_other_searches": {"PBEsol": {"lowest site": {"place": "0.4 Å from an fcc hollow (above no atom of the second layer)", "nearest_neighbours_A": "2 Cu at 2.41, 1 Pt at 2.42", "size_of_the_adatom's_moment_muB": 2.41}, "saddle of the easiest hop": {"place": "0.5 Å from a bridge", "nearest_neighbours_A": "1 Cu at 2.30, 1 Cu at 2.46, 1 Pt at 2.55, 1 Cu at 2.59", "size_of_the_adatom's_moment_muB": 2.05}}, "RPBE": {"lowest site": {"place": "an hcp hollow (above an atom of the second layer)", "nearest_neighbours_A": "1 Pt at 2.44, 2 Cu at 2.54", "size_of_the_adatom's_moment_muB": 2.99}, "saddle of the easiest hop": {"place": "0.6 Å from a bridge", "nearest_neighbours_A": "1 Cu at 2.36, 1 Cu at 2.56, 1 Pt at 2.63, 1 Cu at 2.65", "size_of_the_adatom's_moment_muB": 2.55}}}, "clean_surface": {"work_function_eV": {"r²SCAN+rVV10": 5.14, "PBEsol": 5.17, "RPBE": 4.83}, "top_layer's_d_band_centre_from_the_Fermi_level_eV": {"r²SCAN+rVV10": {"Cu": -2.5, "Pt": -2.68}}}, "free_atom": {"moment_muB": {"r²SCAN+rVV10": 6.0, "PBEsol": 6.0, "RPBE": 6.0}, "note": "Each is that method's lowest state, while the real atom has 4 unpaired electrons (by ASE's table)."}, "notes_on_the_results": {"doubts": ["The search met a structure in which the atom has gone beneath the surface, or displaced or reacted with its atoms, and which is 1.75 eV lower in r²SCAN+rVV10, 2.54 eV lower in PBEsol and 2.30 eV lower in RPBE. So any barriers are those of a metastable adatom, and the barrier to that structure, which wasn't calculated, may be lower."]}, "run_times": ["r²SCAN+rVV10 relaxation of a bulk metal in the DFT code (1 atoms): 8 s on 8 vCPUs (AMD EPYC).", "r²SCAN+rVV10 relaxation of a clean slab (64 atoms): 454 s on 16 vCPUs (AMD EPYC).", "search for sites and paths on the learned potential PET-MAD-S v1.6.0 (65 atoms): 368 s on 8 vCPUs (AMD EPYC).", "r²SCAN+rVV10 single points that steer the search in the DFT code, 11 runs (65 atoms): 13 to 24 s each on one H100.", "search for sites and paths on the learned potential PET-OMat-S v1.0.0, corrected to the DFT points so far, 10 runs (65 atoms): 185 to 395 s each on 8 vCPUs (AMD EPYC, Intel Xeon).", "r²SCAN+rVV10 points that settle a minimum, and its search for lower states, in the DFT code, 5 runs (65 atoms): 33 to 44 s each on one H100.", "r²SCAN+rVV10 points that settle a saddle, and its search for lower states, in the DFT code, 4 runs (65 atoms): 47 to 55 s each on one H100.", "r²SCAN+rVV10 single point of a clean slab, with the search for lower states, in the DFT code (64 atoms): 638 s on 16 vCPUs (Intel Xeon).", "r²SCAN+rVV10 states of a free atom in the DFT code (1 atoms): 43 s on 8 vCPUs (AMD EPYC).", "r²SCAN+rVV10 single points for the adatom's vibrations in the DFT code, 2 runs (65 atoms): 36 to 47 s each on one H100.", "PBEsol relaxation of a bulk metal in the DFT code (1 atoms): 7 s on 8 vCPUs (AMD EPYC).", "PBEsol relaxation of a clean slab, 2 runs (64 atoms): 19 to 173 s each on 16 vCPUs (AMD EPYC, Intel Xeon).", "PBEsol single point of a clean slab, with the search for lower states, in the DFT code (64 atoms): 153 s on 16 vCPUs (AMD EPYC).", "PBEsol states of a free atom in the DFT code (1 atoms): 13 s on 8 vCPUs (AMD EPYC).", "PBEsol points that settle a minimum, and its search for lower states, in the DFT code, 3 runs (65 atoms): 32 to 91 s each on one H100.", "PBEsol points that settle a saddle, and its search for lower states, in the DFT code, 3 runs (65 atoms): 33 to 38 s each on one H100.", "PBEsol single points that steer the search in the DFT code, 2 runs (65 atoms): 15 s each on one H100.", "RPBE relaxation of a bulk metal in the DFT code (1 atoms): 6 s on 8 vCPUs (AMD EPYC).", "RPBE relaxation of a clean slab, 2 runs (64 atoms): 16 to 465 s each on 16 vCPUs (AMD EPYC, Intel Xeon).", "RPBE single point of a clean slab, with the search for lower states, in the DFT code (64 atoms): 203 s on 16 vCPUs (Intel Xeon).", "RPBE states of a free atom in the DFT code (1 atoms): 13 s on 8 vCPUs (AMD EPYC).", "RPBE points that settle a minimum, and its search for lower states, in the DFT code, 5 runs (65 atoms): 30 to 119 s each on one H100.", "RPBE points that settle a saddle, and its search for lower states, in the DFT code, 3 runs (65 atoms): 36 to 52 s each on one H100.", "RPBE single points that steer the search in the DFT code, 5 runs (65 atoms): 9 to 15 s each on one H100."]}